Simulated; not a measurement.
{"formula": "Eu2Au6Al3", "space_group": "R-3c", "property": "magnetic ground state among collinear orders", "method": {"name": "r²SCAN", "program": "dft", "known_error": "On compounds whose moments are Eu's in our tests, it told rightly whether a magnet has a net moment or is an antiferromagnet in 40 of 65, gave a net moment to 25 of the 51 antiferromagnets, and gave moments to all 6 that have no magnetic order. Its competing phases and elements may have used any of our builds. Put on one zero, their energies agreed within 0.13 meV per atom in nine of ten, but about one magnetic run in fifty ended in another state."}, "notes": ["The moments are spins alone, and a site's is that within a sphere whose radius is about 0.4 of its atom's shortest bond.", "The values with spin–orbit coupling rest on a further run, with no atom moved and the spins started along c. All the others leave it out.", "The polarisation is averaged over about 0.1 eV.", "Eu's filled 4f levels lie too high, and can add states of one spin at the Fermi level, so the polarisation may be far too large.", "r²SCAN puts Eu's filled 4f levels too high, which narrows the gap of a compound of divalent Eu or closes it, and its volume can be 5% too small.", "r²SCAN can choose the wrong magnetic order in a metal."], "caution": "Some of these results are doubtful; see the notes after them.", "structure": {"cell": {"a": 8.402, "c": 21.732}, "sites": [["Eu", "12c", 0, 0, 0.0894], ["Au", "36f", 0.0185, 0.3724, 0.3486], ["Al", "18e", 0.1931, 0, 0.25]], "relaxed_in": "r²SCAN", "starting_structure": "a calculated one from the Materials Project"}, "values": {"magnetic_order": "ferromagnetic", "kind_of_order_is_decided_in_this_method": false, "net_moment_μB_per_formula_unit": 14.01, "magnetisation_T": 0.74, "site_moments_μB": {"Eu": 6.81}, "spin_polarisation_at_fermi_level_percent": 37, "with_spin_orbit": {"sizes_of_spin_moments_μB": {"Eu": 6.75}, "net_spin_moment_μB_per_formula_unit": 13.87}, "without_it_on_the_same_k_points": {"sizes_of_spin_moments_μB": {"Eu": 6.81}, "net_spin_moment_μB_per_formula_unit": 14.04}, "list_of_orders": [{"order": "spins opposed in none of the Eu–Eu pairs at 3.88 Å and all at 4.86 Å", "energy_meV_per_magnetic_atom": -1.2}, {"order": "parallel spins", "energy_meV_per_magnetic_atom": 0}, {"order": "spins opposed in all of the Eu–Eu pairs at 3.88 Å and all at 4.86 Å", "energy_meV_per_magnetic_atom": 2.4}, {"order": "spins opposed in none of the Eu–Eu pairs at 3.88 Å and half at 4.86 Å", "energy_meV_per_magnetic_atom": 3.1}]}, "ground_state": {"method": "r²SCAN", "program": "dft", "energy_above_hull_meV_per_atom": 0}, "notes_on_the_results": {"notes": ["By their coarse meshes of k-points, the list's energies can be several meV off.", "The magnetic order is undecided, since the lowest states are too close to rank with confidence. One of them has opposed spins and no net moment, and the values are for another.", "This is the lowest state found from 11 collinear starts. The list's distances and energies, per Eu, are from rougher runs with fewer k-points, on the structure relaxed from parallel spins. With the full k-points, and relaxed only where that promised a gain, the best other state lies 0.4 meV per Eu higher. The list leaves out further states, from +3.2 up.", "Spin–orbit coupling takes the ground state's density of states at the Fermi level from 0.56 to 0.71 per eV per atom. So large a change may come from a sharp peak, and is then unreliable."]}}